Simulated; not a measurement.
{"formula": "Nb2CrPd9", "space_group": "P4/mmm", "property": "magnetocrystalline anisotropy and orbital moments", "method": {"name": "r²SCAN with spin–orbit coupling, in the projected form, by second variation, summed by tetrahedra", "program": "dft", "known_error": "On 20 ferromagnetic metals in our tests, given their measured structures and orders, it had the measured easy direction for 16 and the anisotropy constant within a factor of two for 10, but another order can reverse its sign. r²SCAN has no unique form for spins that can tilt. On 60 random magnets with small cells, in the DFT code but with smearing, older PAW data and coarser k-meshes, the spin–orbit part in its multicollinear form, which we trust less, differed from the projected form's by a median of 21%, and had the other sign for 6. In the projected form, second variation came within 10% of self-consistent runs for 56 of the 58 of those that had both."}, "notes": ["The anisotropy is for 0 K, and includes the dipolar energy. We haven't tested the orbital moments against measurements.", "An element's sites are numbered as they come in the structure.", "The remaining notes are on the crystal's structure and ground state.", "r²SCAN puts the magnetic metals Cr, Fe and Co too low in energy beside many of their compounds, so one that has been made can seem unstable, most of all where that element is among its competing phases.", "r²SCAN can give a metal moments that are too large, or that the real one lacks, and can choose the wrong order."], "caution": "The crystal's structure or ground state is in some doubt; see the notes after the results.", "structure": {"cell": {"a": 3.929, "c": 11.807}, "sites": [["Nb", "2g", 0, 0, 0.3256], ["Cr", "1a", 0, 0, 0], ["Pd", "1c", 0.5, 0.5, 0], ["Pd", "2e", 0, 0.5, 0.5], ["Pd", "2h", 0.5, 0.5, 0.3369], ["Pd", "4i", 0, 0.5, 0.1711]], "relaxed_in": "r²SCAN", "starting_structure": "a calculated one from the Alexandria database"}, "values": {"anisotropy_constant_MJ_per_m3": -0.16, "anisotropy_energy_meV_per_magnetic_atom": -0.19, "easy_plane_at_right_angles_to": "c", "direction_is_clear_of_the_k_point_error": true, "field_that_turns_it_out_of_the_plane_T": 1.5, "spin_magnetisation_T": 0.28, "orbital_moments_μB": {"spins along c": {"Nb": -0.009, "Cr": 0.006, "Pd4": -0.001}, "spins along a": {"Nb": -0.01, "Cr": 0.003, "Pd4": -0.004}}}, "ground_state": {"method": "r²SCAN", "program": "dft", "energy_above_hull_meV_per_atom": 18, "magnetic_order": "ferromagnetic", "kind_of_order_is_decided_in_this_method": false}, "notes_on_the_results": {"notes": ["Spin–orbit coupling is added to the collinear state by second variation. In r²SCAN the spin moments within atomic spheres are Nb 0.12, Cr 3.67 μB.", "The spins lie in the plane at right angles to c. Along c they cost 0.187 meV per magnetic atom more, so K = −0.165 MJ/m³, to within about 0.011 from the k-points and how they are summed.", "In meV per magnetic atom, the energy along a less that along c is made of −0.125 from spin–orbit coupling in second variation with smearing, −0.005 from removing the smearing and −0.057 from the dipolar fields between the atoms (without a sample's shape). Half the change in each element's spin–orbit energy is Nb −0.027, Cr +0.000, Pd −0.094. That splits what two elements cause together equally between them, and would add up to the first part if second order were exact.", "Orbital moments are means over a site's atoms, projected on orthogonalised (Löwdin) atomic orbitals, in second variation, and positive where parallel to the atom's spin.", "As a magnet it has no easy axis, and so no magnetic hardness.", "The dipolar part is summed over the spin density of the run without spin–orbit coupling. It leaves out each atom's field on itself, taking an atom to be all the points that lie nearest to it. With touching spheres as the atoms, it would be −0.056 meV per magnetic atom, in place of −0.057.", "In its projected form, r²SCAN sees the spin density only along the direction that is being tested, so a tilt of the spins away from that direction has no exchange field.", "The finest k-mesh has 1,600 points. The directions' energies are summed on it by tetrahedra, which have no smearing but converge more slowly with the k-mesh. The density, the spin and orbital moments and the elements' shares have a Gaussian smearing of 0.1 eV. The PAW data and the cutoff, of 528 eV, are the defaults of the DFT code.", "The remaining notes are on the crystal's structure and ground state.", "The magnetic order is undecided, since the lowest states are too close to rank with confidence."]}, "run_times": {"this_property": ["r²SCAN single point (12 atoms, 200 k-points, spin-polarised): 15 s on 4 vCPUs (AMD EPYC).", "NumPy and SciPy, dipolar sum over the spin density: 4 s on 4 vCPUs (AMD EPYC).", "r²SCAN single point with force-theorem magnetic anisotropy, continued from the converged state (12 atoms, 200 k-points, 1,600-point k-mesh for the non-self-consistent bands, spin-polarised): 2.7 min on 4 vCPUs (AMD EPYC).", "Together these used 12 vCPU-minutes."]}}